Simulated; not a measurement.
{"formula": "BaSr3Zn2", "space_group": "C2/m", "property": "relaxed structure and formation energy", "method": {"name": "r²SCAN", "program": "dft", "known_error": "On layered and molecular crystals in our tests, it missed measured formation enthalpies by 0.09 eV per atom on average, and without dispersion forces made volumes 4% too large. Its competing phases and elements may have used any of our builds. Put on one zero, their energies agreed within 0.13 meV per atom in nine of ten, but about one magnetic run in fifty ended in another state."}, "notes": ["The states at the Fermi level are averaged over about 0.1 eV.", "A label such as Sr1 counts that element's sites, in the structure's order."], "caution": "Some of these results are doubtful; see the notes after them.", "structure": {"cell": {"a": 19.117, "b": 4.56, "c": 13.457, "beta": 120.74}, "sites": [["Ba", "4i", 0.1595, 0, 0.2418], ["Sr", "4i", 0.1513, 0, 0.7469], ["Sr", "4i", 0.4145, 0, 0.5584], ["Sr", "4i", 0.418, 0, 0.0668], ["Zn", "4i", 0.2345, 0, 0.5349], ["Zn", "4i", 0.2373, 0, 0.0336]], "relaxed_in": "r²SCAN", "before_relaxation": {"source": "a calculated one from the Alexandria database", "space_group": "C2/m", "cell": {"a": 19.273, "b": 4.57, "c": 13.608, "beta": 122.49}, "sites": [["Ba", "4i", 0.1571, 0, 0.2406], ["Sr", "4i", 0.1534, 0, 0.746], ["Sr", "4i", 0.4148, 0, 0.5563], ["Sr", "4i", 0.4164, 0, 0.0668], ["Zn", "4i", 0.2339, 0, 0.5384], ["Zn", "4i", 0.236, 0, 0.0379]]}}, "values": {"formation_energy_eV_per_atom": null, "cohesive_energy_eV_per_atom": 1.87, "band_gap_eV": 0.0, "states_at_fermi_level_per_eV_per_atom": 0.69, "unenhanced_sommerfeld_coefficient_mJ_per_K2_per_mol_of_atoms": 1.63, "density_g_per_cm3": 3.5, "volume_Å3_per_atom": 42.02, "magnetic_order": "ferrimagnetic", "kind_of_order_is_decided_in_this_method": false, "net_moment_μB_per_formula_unit": 0.14, "dimensions_of_bonding": 2, "is_polar": false, "nearest_neighbours_Å": {"Zn–Zn": 2.59, "Sr–Zn": 3.25, "Ba–Zn": 3.44}, "neighbours": {"Ba": "4 Zn (1 at 3.44, 2 at 3.48 and 1 at 3.78 Å) and 6 Sr (2 at 4.21 and 4 at 4.28 Å)", "Sr1": "4 Zn (1 at 3.33, 2 at 3.47 and 1 at 3.91 Å), 4 Sr (2 at 4.08 and 2 at 4.29 Å) and 2 Ba at 4.21 Å", "Sr2": "3 Zn (1 at 3.29 and 2 at 3.35 Å), 2 Ba at 4.28 Å and 4 Sr (3 at 4.29 and 1 at 4.38 Å)", "Sr3": "3 Zn (1 at 3.25 and 2 at 3.43 Å), 2 Sr at 4.08 Å and 2 Ba at 4.28 Å", "Zn1": "2 Zn at 2.65 Å (119° apart), 4 Sr (1 at 3.29, 2 at 3.35 and 1 at 3.91 Å) and 3 Ba (1 at 3.44 and 2 at 3.48 Å)", "Zn2": "2 Zn at 2.59 Å (123° apart), 6 Sr at 3.25 to 3.47 Å and 1 Ba at 3.78 Å"}, "energy_above_hull_meV_per_atom": null}, "notes_on_the_results": {"notes": ["A learned potential took the first steps in at least one of the crystal's relaxations, and DFT finished the one that gave this structure. No distortion of lower symmetry was looked for, except any that an order of spins or orbitals brings, so the crystal may be unstable against one.", "The energy above the hull has no value, since the competing phases weren't searched for spins that no one atom holds, which could lower them too. Nor were the elements, so the formation energy, which such spins could change by much of its size, has no value either.", "The strongest bonds, judged by their lengths, form layers, and the shortest contact between those is Sr–Sr at 4.29 Å.", "The magnetic order is undecided, since the lowest states are too close to rank with confidence. The spin density's absolute value adds up to 2.29 μB per formula unit, and the moments within atomic spheres, without their signs, to 0.19. Before it's relaxed, this state lies 20 meV per atom below the one without spin. DFT often gives a metal weak moments that the real one lacks, so this one's may not be real.", "The lowest antiferromagnetic state lies level with this one, with the full k-points and before either is relaxed.", "In its magnetic order, a distortion shifts atoms by up to 0.06 Å, which is averaged out in the structure that is given.", "The Sr–Sr contact of 4.29 Å isn't counted as a bond, but is at most 5% longer than the bonds in Sr metal, so the crystal's bonding may well be three-dimensional after all."]}, "run_times": {"relaxation_and_ground_state": ["The learned potential PET-MAD, first guess at the structure, which DFT may not use (12 atoms): 14 s on 4 vCPUs (Intel Xeon).", "r²SCAN single point, 3 runs (12 atoms): from 31 s (81 k-points, light settings) to 99 s (20 k-points, spin-polarised) on 4 vCPUs (Intel Xeon), summing to 3.6 min.", "r²SCAN single point, 2 runs (12 atoms, 81 k-points, spin-polarised, light settings): 38 to 49 s each on 16 vCPUs (Intel Xeon).", "r²SCAN relaxation, 5 runs (12 atoms): from 44 s (36 k-points, spin-polarised, 4 steps) to 2.5 min (96 k-points, spin-polarised, 6 steps) on 16 vCPUs (Intel Xeon), summing to 7.4 min.", "r²SCAN single point, 19 runs: from 37 s (12 atoms, 40 k-points, light settings) to 24 min (12 atoms, 225 k-points, spin-polarised) on 4 vCPUs (Intel Xeon), summing to 87 min.", "r²SCAN single point (24 atoms, 135 k-points, spin-polarised): 4.0 min on 16 vCPUs (Intel Xeon).", "r²SCAN single point, with its SCF unconverged (12 atoms, 270 k-points, spin-polarised): 52 min on 4 vCPUs (Intel Xeon).", "r²SCAN single point (12 atoms, 270 k-points, spin-polarised): 42 min on 16 vCPUs (Intel Xeon).", "r²SCAN relaxation, 2 runs (12 atoms, 96 k-points, spin-polarised): 4.9 min (2 steps) and 15 min (9 steps) on 4 vCPUs (Intel Xeon).", "r²SCAN relaxation (12 atoms, 270 k-points, spin-polarised, 4 steps): 5.8 min on 16 vCPUs (Intel Xeon).", "r²SCAN single point with band energies (12 atoms, 270 k-points, bands at 131 k-points, spin-polarised): 6.4 min on 16 vCPUs (Intel Xeon).", "Together these used 29 vCPU-hours."]}}